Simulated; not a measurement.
{"formula": "TbCuSb2", "space_group": "P4/nmm", "property": "plasma frequency and Fermi velocity", "method": {"name": "r²SCAN", "program": "Our DFT code and BoltzTraP2 26.3.1", "known_error": "In our tests on 28 metals, its plasma frequencies missed the measured ones by 13% in the median and were mostly too high, most of all in the magnets Fe and FeSn, at 1.7 and 2.6 times the measured."}, "notes": ["BoltzTraP2 interpolated the bands from 1792 irreducible k-points. The sums over the Fermi surface are at 300 K, without spin–orbit coupling. The plasma frequency is Drude's, unscreened. All electrons are taken to have one mean free path λ, which isn't calculated. Correlations that make electrons heavier are left out.", "The remaining notes are on the crystal's structure and ground state.", "Tb is calculated as trivalent, with its 4f electrons held in the core, so their moment and levels are left out. Its PAW file is pslibrary's, regenerated with an added f projector that was set by agreement with VASP.", "The ground state's values with spin–orbit coupling are our DFT code's without it, plus the changes that VASP finds in r²SCAN, since our DFT code can't add it with our PAW files that hold 4f electrons in the core."], "structure": {"origin_choice": 2, "cell": {"a": 4.26, "c": 10.07}, "sites": [["Tb", "2c", 0.25, 0.25, 0.2516], ["Cu", "2a", 0.75, 0.25, 0], ["Sb", "2b", 0.75, 0.25, 0.5], ["Sb", "2c", 0.25, 0.25, 0.8427]], "relaxed_in": "r²SCAN", "starting_structure": "a calculated one from the Materials Project"}, "values": {"plasma_frequency_eV": 5.08, "rms_fermi_velocity_1e5_m_per_s": 8.77, "resistivity_times_mean_free_path_1e-16_ohm_m2": 19.6, "lowest_plasma_frequency_eV": 2.21, "highest_plasma_frequency_eV": 6.03, "resistivity_times_mean_free_path_along_best_axis_1e-16_ohm_m2": 14.6, "resistivity_times_mean_free_path_along_worst_axis_1e-16_ohm_m2": 63.2}, "ground_state": {"method": "r²SCAN", "program": "our DFT code", "energy_above_hull_meV_per_atom": 0, "magnetic_order_without_4f_moments": "none"}, "notes_on_the_results": {"notes": ["The plasma frequency is 6.03 eV in the ab plane and 2.21 along c, with a root mean square of 5.08. On their own k-mesh, these sums have 0.29 states per eV and atom at the Fermi level.", "The resistivity times λ is 14.6 × 10⁻¹⁶ Ω m² in the ab plane and 63.2 along c, with a harmonic mean of 19.6."]}, "run_times": {"this_property": ["Our DFT code, r²SCAN single point with band energies, 2 runs (8 atoms, 256 k-points): 12 s (bands at 50 k-points) and 16 s (bands at 126 k-points) on 4 vCPUs (AMD EPYC).", "Our DFT code, r²SCAN single point with band energies, 8 runs (8 atoms, 256 k-points): from 12 s (bands at 288 k-points) to 22 s (bands at 896 k-points) on 16 vCPUs (AMD EPYC), summing to 2.1 min.", "BoltzTraP2, band interpolation and Boltzmann transport, 5 runs (8 atoms, 5 bands): from 9 s (50 irreducible k-points) to 30 s (1,792 irreducible k-points) on 4 vCPUs (AMD EPYC), summing to 73 s.", "Together these used 41 vCPU-minutes."]}}